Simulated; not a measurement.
{"material": "amorphous SiO₂/largely crystalline HfO₂ with an oxide layer of 75% Cs and 25% Pb", "family": "dipole layers between amorphous silica and largely crystalline hafnia", "design": {"dopant": "Cs", "codopant": "Pb", "share": 25}, "added_cations_1e14_per_cm2": {"Cs": 5.44, "Pb": 1.81}, "method": "Learned potentials made this structure. NEP89 quenched the two films, and PET-MAD relaxed them, and then, with every mass set to 25 u, melted the middle of the stack at 5000 K, held it at 3200 K for 4.5 ps, cooled it to 1400 K in 9 ps and then to 100 K, and relaxed it. r²SCAN at 500 eV (PAW, Γ point, dipole correction) then relaxed it for up to 12 steps, towards 0.12 eV/Å. Atoms tagged 0 stayed where the potentials put them, and those tagged 2 moved as one body. The undoped stacks' and crystalline oxides' values were calculated beforehand in the DFT code, with the same PAW files. A threshold shift is the vacuum step of a blank, which is the same stack with a layer of HfO₂, less this stack's.", "check_against_measurements": "This method missed its check: for six elements, differences between mean shifts were 0.32 V off, where 0.25 was allowed and predicting no change gives 0.44. That supports a large change's direction, and not its size. The other quantities are unchecked. No measured shift was compared for Cs. No measured shift was compared for Pb.", "limits": "There is no silicon channel, gate metal or fixed charge, and the layer was put at the interface by hand. The potentials have no explicit long-range electrostatics. PET-MAD's energies favour large dipoles more than r²SCAN's do, so it probably exaggerates differences between layers. The slab's free faces can set its gap. The melt's height is fixed by an assumed volume for each oxide, which the added thickness mostly repeats.", "note": "This is one small glass. Its step scatters from glass to glass by 0.6 to 1.2 V, depending on the layer, so only the mean of many is a prediction. A state's shares are as the DFT code divides it among the atoms, and another division would give other shares.", "zero_of_the_shifts": "The blank only adds HfO₂ to HfO₂, which should shift nothing, yet its vacuum step lies 0.26 ± 0.05 V from that of the stack with no layer, for an unknown cause. So the zero of these shifts is unsure by about that much, and those from the blank were mostly more negative than the measured ones.", "threshold_shift_of_all_cells_V": {"mean": -2.036, "standard_error": 0.105, "cells": 127, "mean_from_the_stack_with_no_layer": -1.767}, "r2SCAN": {"vacuum_step_hafnia_less_silica_eV": 2.841, "slab_gap_eV": 0.839, "highest_filled_state_shares": {"O": 0.95, "Si": 0.0, "Hf": 0.04, "Cs": 0.0, "Pb": 0.0}, "lowest_empty_state_shares": {"O": 0.43, "Si": 0.04, "Hf": 0.0, "Cs": 0.0, "Pb": 0.53}, "threshold_shift_V": -4.486, "largest_force_left_eV_per_angstrom": 0.616, "dopants": {"Cs": {"effective_coordination_number": 5.67, "oxygen_bond_angstrom": 3.041, "share_of_its_oxygens_on_Si": 0.5, "share_of_its_oxygens_on_Hf": 0.53}, "Pb": {"effective_coordination_number": 1.97, "oxygen_bond_angstrom": 2.227, "share_of_its_oxygens_on_Si": 0.75, "share_of_its_oxygens_on_Hf": 0.25}}, "Si_O_Si_bridges": 46, "oxygens_on_one_Si": 5, "O_O_bonds": 0}, "structure_from_the_learned_potentials": {"cell_angstrom": [10.5, 10.5, 30.0], "elements": "O O O O O O Si Si Si O O O Si O Si Si Si Si O O O O O Si O O O Si O O Si O O O Si O O O Si O O Si O O O O O Si Si O Si O O O O O Si O O Si O Si O Si Si Si O O Si O O O O Hf Hf O Hf Hf O O Hf O O O Hf O O O O O O O Hf O Hf O O O O O Hf Hf O O O Hf Hf Hf O Hf O Hf O O O Hf O Hf O O O O O Hf O O O O O Hf O O Hf O Hf O O O Hf O O Hf Hf O Cs Cs Cs O O Pb Cs Cs Cs O O Pb O", "tags": "1100110000001101000110000111010110110110110000010000101110000101010101111222211212222121212221212122212221121111211212122121111222121111111122121111111111111", "positions_angstrom": [[0.726, 5.237, 11.856], [3.294, 5.45, 10.347], [2.245, 6.961, 5.802], [9.739, 0.756, 5.015], [1.418, 1.149, 10.879], [5.934, 0.035, 10.5], [4.377, 3.445, 6.583], [8.325, 4.834, 6.363], [2.793, 5.748, 6.73], [3.972, 4.904, 5.951], [1.731, 2.239, 8.653], [9.006, 8.667, 5.343], [5.394, 7.757, 14.237], [2.608, 9.475, 11.656], [6.05, 4.673, 8.591], [7.03, 0.596, 11.668], [5.438, 9.182, 6.419], [8.047, 7.608, 6.14], [8.058, 1.578, 6.786], [2.362, 3.497, 11.17], [4.095, 7.913, 10.275], [2.16, 9.079, 7.552], [0.265, 2.458, 6.592], [9.608, 6.411, 8.374], [4.755, 3.789, 8.143], [6.974, 4.02, 9.74], [4.718, 8.305, 12.798], [2.225, 10.337, 10.344], [3.973, 8.956, 5.744], [10.428, 3.324, 10.22], [6.451, 1.424, 6.663], [7.085, 2.238, 11.532], [5.97, 4.668, 12.155], [10.213, 9.863, 7.222], [9.977, 4.738, 10.974], [8.588, 4.441, 11.762], [1.187, 9.284, 5.145], [5.607, 6.11, 9.173], [4.946, 4.689, 13.519], [9.506, 5.06, 7.476], [9.563, 5.944, 9.917], [2.465, 5.154, 11.746], [5.422, 9.258, 8.062], [1.712, 4.614, 7.202], [3.032, 2.526, 6.469], [6.487, 8.022, 6.013], [5.645, 2.652, 5.951], [4.056, 6.513, 9.464], [9.346, 2.083, 5.926], [3.34, 6.514, 8.042], [2.411, 8.58, 6.016], [6.914, 4.845, 7.21], [5.271, 3.536, 14.508], [8.411, 7.38, 7.749], [0.879, 9.608, 9.629], [6.725, 0.116, 13.118], [1.463, 2.644, 10.234], [0.404, 7.352, 8.145], [8.251, 6.157, 5.426], [1.647, 2.975, 7.224], [6.047, 0.08, 5.86], [3.484, 8.084, 11.803], [5.942, 1.275, 8.196], [7.094, 3.831, 11.37], [10.173, 9.781, 5.601], [5.173, 0.057, 9.077], [8.738, 3.546, 5.442], [5.116, 6.156, 14.228], [0.667, 8.96, 8.166], [8.465, 0.045, 11.073], [3.553, 0.178, 9.44], [6.976, 7.981, 14.283], [6.719, 4.73, 18.979], [2.019, 4.434, 23.453], [9.016, 4.428, 23.459], [0.268, 0.292, 23.161], [0.273, 7.017, 24.554], [7.287, 8.821, 20.695], [5.548, 9.63, 21.301], [7.271, 5.543, 23.174], [5.8, 0.896, 18.666], [7.271, 0.294, 23.168], [5.522, 5.874, 24.985], [0.252, 3.014, 22.97], [3.769, 1.764, 24.554], [9.128, 4.298, 21.345], [2.018, 0.624, 24.971], [9.719, 9.361, 15.71], [5.516, 3.062, 24.938], [1.919, 9.629, 21.392], [2.028, 8.317, 24.917], [3.787, 8.266, 22.966], [0.264, 1.766, 24.553], [4.585, 8.583, 15.378], [3.778, 7.02, 24.553], [1.815, 2.356, 19.516], [9.023, 8.315, 24.931], [1.841, 7.717, 16.82], [2.023, 5.878, 24.977], [2.011, 3.064, 24.92], [5.523, 9.679, 23.449], [0.261, 9.89, 20.214], [9.019, 0.619, 24.979], [3.772, 0.294, 23.159], [5.528, 8.316, 24.929], [7.288, 3.822, 20.576], [2.719, 0.968, 18.329], [5.522, 4.428, 23.462], [4.137, 1.294, 20.017], [3.607, 3.196, 20.689], [1.908, 4.062, 21.371], [5.135, 6.01, 19.315], [5.514, 0.619, 24.977], [7.013, 1.988, 19.981], [7.496, 10.114, 19.166], [7.267, 1.766, 24.561], [4.68, 9.629, 18.543], [9.018, 9.678, 23.452], [4.629, 6.763, 17.555], [9.026, 5.872, 24.983], [3.777, 3.015, 22.973], [10.238, 8.559, 18.831], [3.775, 5.541, 23.169], [0.554, 9.274, 17.14], [2.307, 10.37, 16.63], [5.431, 4.251, 21.307], [9.891, 1.189, 20.66], [9.01, 3.062, 24.937], [7.265, 3.012, 22.976], [2.021, 9.683, 23.446], [9.157, 9.25, 21.303], [0.269, 5.54, 23.168], [3.714, 9.158, 20.548], [9.446, 3.221, 19.067], [0.172, 3.006, 20.725], [7.324, 1.507, 17.38], [6.689, 7.144, 20.03], [4.362, 1.656, 17.441], [3.648, 8.446, 17.145], [3.75, 7.298, 20.168], [0.267, 8.265, 22.968], [7.275, 7.019, 24.56], [8.762, 1.384, 18.755], [7.277, 8.264, 22.971], [0.04, 8.05, 13.389], [0.802, 6.462, 20.304], [7.402, 4.371, 16.302], [3.381, 4.679, 13.016], [2.5, 6.883, 12.186], [9.262, 1.103, 9.438], [7.227, 7.68, 11.218], [2.914, 4.567, 16.479], [4.007, 0.979, 14.309], [3.827, 4.442, 19.228], [2.225, 9.62, 19.06], [7.562, 9.934, 15.361], [0.063, 0.526, 18.24]]}, "structure_after_r2SCAN": {"cell_angstrom": [10.5, 10.5, 30.0], "elements": "O O O O O O Si Si Si O O O Si O Si Si Si Si O O O O O Si O O O Si O O Si O O O Si O O O Si O O Si O O O O O Si Si O Si O O O O O Si O O Si O Si O Si Si Si O O Si O O O O Hf Hf O Hf Hf O O Hf O O O Hf O O O O O O O Hf O Hf O O O O O Hf Hf O O O Hf Hf Hf O Hf O Hf O O O Hf O Hf O O O O O Hf O O O O O Hf O O Hf O Hf O O O Hf O O Hf Hf O Cs Cs Cs O O Pb Cs Cs Cs O O Pb O", "tags": "1100110000001101000110000111010110110110110000010000101110000101010101111222211212222121212221212122212221121111211212122121111222121111111122121111111111111", "positions_angstrom": [[0.689, 5.145, 11.817], [3.323, 5.405, 10.307], [2.245, 6.961, 5.802], [9.739, 0.756, 5.015], [1.374, 1.125, 10.862], [5.861, 0.026, 10.487], [4.377, 3.445, 6.583], [8.325, 4.834, 6.363], [2.793, 5.748, 6.73], [3.972, 4.904, 5.951], [1.731, 2.239, 8.653], [9.006, 8.667, 5.343], [5.16, 7.519, 14.437], [2.642, 9.481, 11.656], [6.05, 4.673, 8.591], [7.023, 0.433, 11.635], [5.438, 9.182, 6.419], [8.047, 7.608, 6.14], [8.058, 1.578, 6.786], [2.349, 3.483, 11.098], [4.11, 7.885, 10.325], [2.16, 9.079, 7.552], [0.265, 2.458, 6.592], [9.608, 6.411, 8.374], [4.755, 3.789, 8.143], [6.962, 3.953, 9.7], [4.541, 8.128, 12.962], [2.211, 10.318, 10.36], [3.973, 8.956, 5.744], [10.383, 3.29, 10.178], [6.451, 1.424, 6.663], [7.381, 2.06, 11.321], [5.898, 4.317, 12.125], [10.213, 9.863, 7.222], [9.935, 4.692, 10.944], [8.549, 4.382, 11.734], [1.187, 9.284, 5.145], [5.624, 6.111, 9.165], [4.852, 4.47, 13.488], [9.506, 5.06, 7.476], [9.539, 5.915, 9.899], [2.429, 5.14, 11.68], [5.422, 9.258, 8.062], [1.712, 4.614, 7.202], [3.032, 2.526, 6.469], [6.487, 8.022, 6.013], [5.645, 2.652, 5.951], [4.076, 6.514, 9.476], [9.346, 2.083, 5.926], [3.34, 6.514, 8.042], [2.411, 8.58, 6.016], [6.914, 4.845, 7.21], [5.028, 3.265, 14.445], [8.411, 7.38, 7.749], [0.888, 9.578, 9.626], [6.652, 0.042, 13.079], [1.417, 2.614, 10.223], [0.404, 7.352, 8.145], [8.251, 6.157, 5.426], [1.647, 2.975, 7.224], [6.047, 0.08, 5.86], [3.415, 8.039, 11.836], [5.942, 1.275, 8.196], [7.105, 3.668, 11.316], [10.173, 9.781, 5.601], [5.134, 0.053, 9.072], [8.738, 3.546, 5.442], [5.209, 5.91, 14.15], [0.667, 8.96, 8.166], [8.378, -0.28, 11.006], [3.513, 0.182, 9.406], [6.694, 7.931, 14.56], [6.405, 4.342, 19.033], [1.644, 4.151, 23.413], [8.642, 4.145, 23.419], [-0.107, 0.01, 23.121], [-0.102, 6.734, 24.514], [6.912, 8.51, 20.694], [5.189, 9.352, 21.256], [6.896, 5.26, 23.134], [5.453, 0.628, 18.637], [6.896, 0.011, 23.128], [5.147, 5.591, 24.945], [-0.123, 2.731, 22.93], [3.394, 1.482, 24.514], [8.764, 4.02, 21.306], [1.643, 0.342, 24.931], [9.612, 8.704, 15.68], [5.141, 2.779, 24.898], [1.563, 9.366, 21.302], [1.653, 8.034, 24.877], [3.412, 7.984, 22.926], [-0.111, 1.483, 24.513], [4.193, 8.055, 15.584], [3.402, 6.736, 24.513], [1.446, 2.039, 19.498], [8.648, 8.032, 24.891], [1.674, 7.44, 16.948], [1.648, 5.595, 24.937], [1.636, 2.781, 24.88], [5.148, 9.396, 23.409], [-0.154, 9.618, 20.21], [8.644, 0.336, 24.939], [3.397, 0.011, 23.119], [5.152, 8.033, 24.889], [6.926, 3.457, 20.687], [2.334, 0.779, 18.189], [5.147, 4.146, 23.422], [3.728, 0.861, 20.027], [3.192, 2.825, 20.693], [1.546, 3.749, 21.334], [4.878, 5.554, 19.457], [5.139, 0.336, 24.937], [6.633, 1.662, 20.014], [7.076, 9.782, 19.119], [6.892, 1.482, 24.521], [4.381, 9.416, 18.367], [8.643, 9.396, 23.412], [4.607, 6.105, 17.54], [8.651, 5.589, 24.943], [3.402, 2.732, 22.932], [9.998, 8.219, 18.859], [3.4, 5.258, 23.129], [0.36, 9.015, 17.194], [1.576, 10.579, 16.495], [5.036, 4.008, 21.261], [9.486, 0.948, 20.666], [8.635, 2.78, 24.897], [6.89, 2.729, 22.936], [1.646, 9.4, 23.406], [8.765, 8.992, 21.265], [-0.106, 5.257, 23.128], [3.366, 9.12, 20.434], [9.133, 2.94, 19.007], [-0.202, 2.738, 20.711], [6.954, 1.251, 17.369], [6.327, 6.783, 20.154], [4.036, 1.5, 17.444], [3.539, 7.754, 17.549], [3.47, 7.285, 19.61], [-0.108, 7.982, 22.928], [6.9, 6.736, 24.52], [8.367, 1.136, 18.789], [6.902, 7.981, 22.931], [0.477, 6.538, 14.522], [0.584, 6.194, 20.327], [7.159, 4.163, 16.418], [3.308, 4.694, 12.97], [2.357, 6.857, 12.044], [9.144, 1.052, 9.589], [7.35, 7.504, 11.815], [2.874, 4.021, 16.493], [3.926, 0.586, 14.587], [3.397, 4.134, 19.282], [1.892, 9.458, 18.891], [7.691, 9.764, 15.417], [-0.495, 0.147, 18.263]]}, "run_times": ["melt and quench of 2 cells with the learned potential PET-MAD, 64 runs (157 atoms): 2,016 to 4,639 s each on 4 vCPUs (AMD EPYC, Intel Xeon).", "r²SCAN relaxation, 127 runs (157 atoms): 111 to 1,214 s each on 16 vCPUs (AMD EPYC, Intel Xeon).", "HSE06 single point, 4 runs (157 atoms): 427 to 659 s each on 16 vCPUs (AMD EPYC)."]}